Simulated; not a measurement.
{"formula": "Sr2ScWO6", "space_group": "R-3", "property": "lattice thermal conductivity", "of": {"temperature_K": 300}, "method": {"name": "harmonic phonons by finite displacements in r²SCAN+U", "program": "Our DFT code for the forces and phonopy 4.13 for the interpolation, with our own scripts for the force constants and sums", "known_error": "In our tests of r²SCAN, 11 of 136 crystals with a measured structure had an imaginary mode, and in 7 crystals whose lowest mode was at 20i to 73i cm⁻¹, VASP's lay within 9 cm⁻¹ of it."}, "notes": ["Its magnetic state has less symmetry than its space group, as has any distortion that comes with it, which can split modes, and where it makes two kinds of one named point, the softer is listed.", "Wavevectors q are in the reciprocal axes of the conventional cell.", "The values leave out spin–orbit coupling.", "The remaining notes are on the crystal's structure and ground state.", "The gap in r²SCAN+U may be too narrow, but a U on Mo or W can also open a gap in a crystal that is really a metal.", "The magnetic orders were compared without spin–orbit coupling, which is strong on W, and can change which is lowest.", "r²SCAN+U can choose the wrong magnetic order, or give one to a crystal that really has none.", "A U can give moments to a compound with one d electron that really has none, as it does the metal SrVO₃, and VO₂, whose ions really pair.", "With a U, an order of the d orbitals can distort a crystal far more than it really does."], "caution": "Some of these results are doubtful; see the notes after them.", "values": {"conductivity_W_per_m_K": null}, "structure": {"cell": {"a": 5.735, "c": 13.625}, "sites": [["Sr", "6c", 0, 0, 0.251], ["Sc", "3a", 0, 0, 0], ["W", "3b", 0, 0, 0.5], ["O", "18f", 0.0079, 0.4502, 0.2467]], "relaxed_in": "r²SCAN+U (U = 3 eV on W)", "starting_structure": "a calculated one, made by putting other elements into a structure from the Materials Project or the Crystallography Open Database and relaxing it with the learned potential PET-OMat"}, "ground_state": {"method": "r²SCAN+U", "program": "our DFT code", "energy_above_hull_meV_per_atom": 0, "magnetic_order": "antiferromagnetic"}, "notes_on_the_results": {"notes": ["No conductivity was calculated, since the Boltzmann equation needs every phonon to be real.", "There are imaginary modes at 6 of the 8 wavevectors that were calculated. The lowest calculated mode is 236i cm⁻¹ at q = (0, 1/2, 1). It has 97% of its kinetic energy on O. O moves furthest. So the crystal would distort at 0 K, unless zero-point motion prevents it. Heat can make such a structure stable, which harmonic phonons can't show.", "Its d or f orbitals are ordered, and how its modes split depends on which of their states the search found.", "The remaining notes are on the crystal's structure and ground state.", "The crystal's relaxation began in space group I4/m with 10 atoms in the primitive cell, and didn't keep that symmetry.", "The lowest calculated mixture of competing phases rests on the fitted energy of W, with which that metal's compounds are usually off by 0.1 eV for each of its atoms, and seldom by over 0.3. Alloys and other metal-rich compounds of W are left out in r²SCAN+U, and one of them might lower the mixture."]}, "run_times": {"this_property": ["Our DFT code, r²SCAN+U single point, 151 runs (spin-polarised): from 52 s (20 atoms, 240 k-points) to 5.0 min (40 atoms, 120 k-points) on 16 vCPUs (AMD EPYC), summing to 7.6 h.", "Our DFT code, PBEsol+U single point, 4 runs (20 atoms, spin-polarised): from 12 s (24 k-points, light settings) to 27 s (32 k-points) on 4 vCPUs (AMD EPYC), summing to 85 s.", "Our DFT code, PBEsol+U search for the lowest filling of the orbitals, 2 runs (20 atoms, 12 k-points, spin-polarised, light settings): 14 to 56 s each on 4 vCPUs (AMD EPYC).", "Our DFT code, PBEsol+U relaxation, 3 runs (20 atoms, spin-polarised): from 19 s (32 k-points, 3 steps) to 65 s (32 k-points, 24 steps) on 16 vCPUs (AMD EPYC), summing to 2.0 min.", "Our DFT code, PBEsol+U single point with band energies, 3 runs (20 atoms, 168 k-points, spin-polarised): from 28 s (bands at 15 k-points) to 48 s (bands at 154 k-points) on 16 vCPUs (AMD EPYC), summing to 2.0 min.", "Our DFT code, PBEsol+U DFPT permittivity and Born charges with their ground state (20 atoms, 108 k-points, further k-points of its own for the field's response, spin-polarised): 3.4 min on 16 vCPUs (AMD EPYC).", "phonopy, phonon spectrum and thermal properties from given force constants (10 atoms): 4 s on 4 vCPUs (Intel Xeon).", "phonopy, phonon density of states from given force constants (10 atoms): 2 s on 4 vCPUs (Intel Xeon).", "Together these used 123 vCPU-hours."]}}